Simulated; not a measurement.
{"formula": "CaZrPt2As2", "space_group": "P6_3/mmc", "property": "plasma frequency and Fermi velocity", "method": {"name": "r²SCAN", "program": "The DFT code and BoltzTraP2 26.3.1", "known_error": "In our tests on 28 metals, its plasma frequencies missed the measured ones by 13% in the median and were mostly too high, most of all in the magnets Fe and FeSn, at 1.7 and 2.6 times the measured."}, "notes": ["BoltzTraP2 interpolated the bands from 480 irreducible k-points. The sums over the Fermi surface are at 300 K, without spin–orbit coupling. The plasma frequency is Drude's, unscreened. All electrons are taken to have one mean free path λ, which isn't calculated. Correlations that make electrons heavier are left out."], "values": {"plasma_frequency_eV": 3.14, "rms_fermi_velocity_1e5_m_per_s": 4.44, "resistivity_times_mean_free_path_1e-16_ohm_m2": 23.7, "lowest_plasma_frequency_eV": 3.06, "highest_plasma_frequency_eV": 3.28, "resistivity_times_mean_free_path_along_best_axis_1e-16_ohm_m2": 20.4, "resistivity_times_mean_free_path_along_worst_axis_1e-16_ohm_m2": 25.7}, "structure": {"cell": {"a": 4.208, "c": 15.458}, "sites": [["Ca", "2a", 0, 0, 0], ["Zr", "2b", 0, 0, 0.25], ["Pt", "4f", "1/3", "2/3", 0.1544], ["As", "4f", "1/3", "2/3", 0.6196]], "relaxed_in": "r²SCAN", "starting_structure": "a calculated one, made by putting other elements into a structure from the Materials Project or the Crystallography Open Database and relaxing it with the learned potential PET-OMat"}, "ground_state": {"method": "r²SCAN", "program": "dft", "energy_above_hull_meV_per_atom": 35, "magnetic_order": "none"}, "notes_on_the_results": {"notes": ["The plasma frequency is 3.06 eV in the ab plane and 3.28 along c, with a root mean square of 3.14. On their own k-mesh, these sums have 0.38 states per eV and atom at the Fermi level.", "The resistivity times λ is 25.7 × 10⁻¹⁶ Ω m² in the ab plane and 20.4 along c, with a harmonic mean of 23.7."]}, "run_times": {"this_property": ["r²SCAN single point with band energies (12 atoms, 300 k-points, bands at 32 k-points): 22 s on 4 vCPUs (AMD EPYC).", "r²SCAN single point with band energies, 6 runs (12 atoms, 300 k-points): from 8 s (bands at 208 k-points) to 23 s (bands at 480 k-points) on 16 vCPUs (AMD EPYC), summing to 1.8 min.", "BoltzTraP2, band interpolation and Boltzmann transport, 4 runs (12 atoms, 12 bands): from 4 s (32 irreducible k-points) to 6 s (480 irreducible k-points) on 4 vCPUs (Intel Xeon), summing to 22 s.", "Together these used 31 vCPU-minutes."]}}